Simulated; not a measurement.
{"property": "adsorption energy", "adsorbate": "RuCpEt(CO)2", "adsorbate_name": "dicarbonyl(cyclopentadienyl)(ethyl)ruthenium", "adsorbate_formula": "C9H10O2Ru", "surface": "bare θ-TaN(0001), ending in Ta", "series": ["Adsorption of compounds of Ru on bare θ-TaN(0001), ending in Ta, changing the ligands"], "definition": "The energy of the slab with one adsorbate, less those of the relaxed clean slab and the free adsorbate, so that a negative one means binding. It has no zero-point, thermal or spin–orbit term.", "method": "Plane-wave PAW DFT, with a dipole correction and Gaussian smearing of 0.2 eV, extrapolated to none. r²SCAN+rVV10 relaxed the slabs at a cutoff of 570 eV with a shifted 2×2 mesh, and their energies are single points with a shifted 3×3 mesh. rev-vdW-DF2 and vdW-DF2 each relaxed the lowest structure and its references again, with no search of its own (so a looser form may be lower in it) and with the slab scaled to its own lattice, at 510 eV (570 for vdW-DF2). The free adsorbate is in a box, at Γ with 0.01 eV of smearing, relaxed from a conformer that the learned potential OrbMol chose. The DFT code's cutoffs are the middle of a smooth edge, and its single points have its search for lower electronic states. The slab's runs have no spin, and that with the adsorbate was tested for a magnetic state.", "slab": "The slab was cut from the bulk crystal, with 7 atomic layers, and Ta outermost on both sides. The lowest 3 are held at the bulk's places. Its cell has 48 Ta and 36 N, and one adsorbate on one side, which is 1.12 per nm².", "search": "The learned potential PET-MAD with D3 and another learned potential proposed poses from 240 starts and 48 further moves. DFT took a few steps in 14 trials, and went on to relax 4. The search was for the whole molecule, and didn't look for its reactions, whose products may lie much lower. A further search with PET-MAD, from 80 more starts, let the molecule's ligands slip on its metal, and DFT's trials include its best whole poses. Starts were put in contact, so a barrier may lie between the gas and a structure here.", "known_errors": "Against 5 measured energies of small molecules on RuO₂, IrO₂ and TiN, r²SCAN+rVV10 failed our check. It missed them by 0.47 eV on average (41% of their mean), mostly binding too strongly. The other methods' errors in the energies were 31% in rev-vdW-DF2, 17% in vdW-DF2 and 36% in RPBE. None of those adsorbates had Ru. Against the RPA on its own structures, on Cu, Ru, Mo and TiN, r²SCAN+rVV10 bound molecules more strongly by 0.42 eV on average (44%, in 38 cases), and atoms and radicals by 0.45 eV (12%, in 17). rev-vdW-DF2 did so by 21% and 13%. In 70 random cases, two searches that were at least as thorough as this one differed by over 0.05 eV in five (by up to 1.2 eV, or about 50%), and in a sixth only one of them found a minimum with the molecule whole. So a lower structure is missed in a few per cent or more. In 25 cases, 1.3 to 2 times the area moved the energy by 0.02 eV on average (1%), and 0.19 at most. On ten metallic faces two more held layers moved CO's and O's energies by 0.06 eV on average (2%), and by 0.13 at most.", "notes": ["A ligand has slipped or loosened, so that 4 of the molecule's 8 Ru–C bonds are still near a normal length.", "θ-TaN has the structure of WC, and isn't the usual hexagonal phase, ε. Barrier films are mostly cubic or amorphous.", "The energies here count from a higher, metastable form."], "doubts": ["Some of these results are doubtful; see the notes after them."], "adsorption_energy_eV": {"r²SCAN+rVV10": -6.98, "rev-vdW-DF2": -6.08, "vdW-DF2": null}, "why_null": {"vdW-DF2": "It didn't keep this form in that functional. It is split into C3H5Ru (bonded to the surface's Ta), C5H5 (bonded to the surface's Ta), O (bonded to the surface's Ta) and CO (bonded to the surface's Ta). Within the adsorbate 6 Ru–C and 1 C–O bonds opened."}, "agreement": "The 2 functionals agree on the sign. They span 0.90 eV, or 13% of r²SCAN+rVV10's value.", "lower_product_from_another_start": {"about": "So in r²SCAN+rVV10 the whole adsorbate is at best metastable. The barrier to this wasn't calculated and may be high, and other products may lie lower.", "binding": "It is split into C7H5O2Ru (bonded to the surface's Ta) and C2H5 (bonded to the surface's Ta). Within the adsorbate 1 Ru–C bond opened.", "energy_from_the_same_zero_eV": {"r²SCAN+rVV10": -8.54, "rev-vdW-DF2": -7.56, "vdW-DF2": -5.1}}, "in_r²SCAN+rVV10": {"geometry": {"about": "A bond here is a distance within 0.4 Å of the sum of two covalent radii, or 0.3 Å with H.", "binding": "Its Ru is bonded to 2 Ta of the surface; 3 of its C are each bonded to 2 Ta of the surface; 1 of its O is bonded to 3 Ta of the surface; 3 of its C are each bonded to 3 Ta of the surface; 1 of its O is bonded to 1 Ta of the surface. Within the adsorbate 4 Ru–C bonds opened and 1 Ru–H bond formed.", "bonds_to_the_surface": {"adsorbate Ru (which had bonds to 8 C) to surface Ta (which had 3 N among its neighbours)": {"ang": [2.7, 2.76], "bond_index_ICOBI": [0.45, 0.36]}, "adsorbate C (which had bonds to 1 O and 1 Ru) to surface Ta (which had 3 N among its neighbours)": {"ang": [2.13, 2.21, 2.29, 2.29, 2.29], "bond_index_ICOBI": [0.72, 0.64, 0.39, 0.32, 0.33]}, "adsorbate O (which had bonds to 1 C) to surface Ta (which had 3 N among its neighbours)": {"ang": [2.1, 2.17, 2.26, 2.28], "bond_index_ICOBI": [0.43, 0.42, 0.3, 0.31]}, "adsorbate C (which had bonds to 2 C, 1 H and 1 Ru) to surface Ta (which had 3 N among its neighbours)": {"ang": [2.23, 2.26, 2.29, 2.33, 2.49, 2.51, 2.6, 2.61, 2.83, 2.84], "bond_index_ICOBI": [0.37, 0.32, 0.39, 0.37, 0.3, 0.29, 0.24, 0.24, 0.17, 0.17]}}, "height_of_its_lowest_O_over_the_outermost_Ta_ang": 1.38, "its_most_changed_bonds_free_and_adsorbed_ang": {"Ru–C": [[2.29, 4.562], [2.294, 4.51], [2.288, 3.331], [2.291, 3.209]], "C–O": [[1.152, 1.458], [1.152, 1.275]], "C–C": [[1.416, 1.545], [1.418, 1.542], [1.433, 1.507], [1.434, 1.491]]}, "largest_move_in_the_slab_but_for_H_ang": {"Ta": 0.1}, "shortest_distance_to_its_periodic_images_ang": 2.64}, "parts_of_the_energy_eV": {"straining_the_slab": 0.44, "straining_the_adsorbate": 11.15, "between_its_periodic_images_without_the_slab": -0.07, "joining_the_two_in_those_shapes": -18.5}, "rVV10's_term_within_the_whole_eV": -1.34, "bader_charges_e": {"net_on_the_adsorbate's_atoms": -4.61, "at_its_closest_bonds_before_and_after": {"adsorbate Ru (which had bonds to 8 C)": [0.85, 0.28], "adsorbate C (which had bonds to 1 O and 1 Ru)": [0.98, 0.0], "adsorbate O (which had bonds to 1 C)": [-1.2, -1.17], "adsorbate C (which had bonds to 2 C, 1 H and 1 Ru)": [-0.1, -0.4]}}, "dipole_of_the_free_adsorbate_debye": 3.34, "work_function_clean_and_covered_eV": [5.23, 3.51], "d_band_centre_of_the_clean_site_from_the_fermi_level_eV": {"Ta": 1.42}, "other_relaxed_structures": [{"binding": "Its Ru is bonded to 1 Ta of the surface; 2 of its C are each bonded to 3 Ta of the surface; 1 of its O is bonded to 1 Ta of the surface; 1 of its O is bonded to 3 Ta of the surface; 1 of its H is bonded to 1 Ta of the surface; 1 of its C is bonded to 1 Ta of the surface.", "closest_bonds": ["adsorbate Ru (which had bonds to 8 C) to surface Ta (which had 3 N among its neighbours), 2.76 Å", "adsorbate C (which had bonds to 1 O and 1 Ru) to surface Ta (which had 3 N among its neighbours), 2.06 Å"], "energy_from_the_same_zero_eV": -6.53}, {"binding": "2 of its C are each bonded to 3 Ta of the surface; 1 of its O is bonded to 1 Ta of the surface; 1 of its O is bonded to 3 Ta of the surface.", "closest_bonds": ["adsorbate C (which had bonds to 1 O and 1 Ru) to surface Ta (which had 3 N among its neighbours), 2.08 Å", "adsorbate O (which had bonds to 1 C) to surface Ta (which had 3 N among its neighbours), 2.09 Å"], "energy_from_the_same_zero_eV": -6.11}], "structure": {"about": "In Å, from the slab's nearest atom, with z along the outward normal.", "cell_ang": [[10.15, 0.0, 0.0], [-5.075, 8.79, 0.0], [0.0, 0.0, 30.0]], "adsorbate": ["Ru -1.91 -2.99 2.20", "C 0.75 -4.98 1.90", "C 1.03 -6.45 1.83", "C -0.25 -7.17 1.83", "C -1.32 -6.13 1.91", "C -0.69 -4.82 2.44", "H 1.53 -4.36 2.36", "H 1.95 -6.87 2.27", "H -0.36 -8.19 2.24", "H -2.28 -6.44 2.35", "H -0.64 -4.87 3.54", "C -2.78 -2.59 4.47", "C -3.04 -1.61 3.37", "H -3.66 -3.16 4.75", "H -2.29 -2.16 5.35", "H -2.02 -3.39 4.16", "H -2.53 -0.65 3.49", "H -4.08 -1.49 3.12", "C -0.95 -1.45 1.50", "O -1.55 -0.12 1.41", "C -3.77 -3.70 1.69", "O -4.91 -3.41 2.17"], "nearest_atoms_of_the_slab": ["Ta 0.00 0.00 0.00", "Ta -2.63 -4.44 0.04", "Ta -5.22 -2.96 0.07", "Ta -0.08 -2.95 0.11", "Ta -0.05 -5.90 -0.04", "Ta -2.72 -1.49 0.04", "Ta -2.53 1.42 0.04", "Ta -0.14 -8.88 0.02", "Ta 2.46 -4.43 0.02", "Ta -2.61 -7.36 0.01", "N -1.76 -0.05 -1.41", "Ta -5.15 -5.90 0.00", "N -4.32 -4.42 -1.43", "N -1.78 -2.95 -1.40", "N 0.79 -7.36 -1.41", "N 0.77 -4.41 -1.43", "N 0.76 -1.49 -1.43", "N -1.78 -5.90 -1.45", "Ta 2.47 -1.49 -0.01", "N -4.34 -1.51 -1.44"]}}, "as_the_other_functionals_relaxed_it": {"rev-vdW-DF2": {"lattice_longer_by_percent": 0.3, "binding": "Its Ru is bonded to 2 Ta of the surface; 4 of its C are each bonded to 2 Ta of the surface; 1 of its O is bonded to 3 Ta of the surface; 2 of its C are each bonded to 3 Ta of the surface; 1 of its O is bonded to 1 Ta of the surface. Within the adsorbate 4 Ru–C bonds opened and 1 Ru–H bond formed.", "bond_from_its_Ru_to_Ta_ang": 2.71}}, "orbital_levels_from_the_vacuum_eV": {"about": "An empty level within 1.2 eV of the vacuum is left out.", "r²SCAN+rVV10": {"free_adsorbate": {"highest_filled": -5.7, "lowest_empty": -1.58}}}, "notes_on_the_results": {"doubts": ["It counts as whole, but has 4 Ru–C bonds stretched by over 18%, and so has gone part of the way to a reaction."]}, "runs_below": "They are those on the slab with its adsorbate, and any that ran out of memory. The references' had like inputs, and are left out with their warnings. The first steps were stopped after six on purpose, which the DFT code can call a failure.", "run_times": ["relaxations with a learned potential, and not DFT (106 atoms): 36 s on one shared H100.", "search for poses with the learned potential PET-MAD-S 1.6.0 and D3, 2 runs (106 atoms): 1,142 to 1,422 s each on 16 vCPUs (AMD EPYC).", "r²SCAN+rVV10 first steps from several poses in the DFT code, 4 runs (106 atoms): 625 to 2,825 s each on 8 vCPUs (AMD EPYC, Intel Xeon).", "r²SCAN+rVV10 relaxation, 4 runs (106 atoms): 344 to 2,404 s each on 8 vCPUs (AMD EPYC, Intel Xeon).", "r²SCAN+rVV10 single point (106 atoms): 5,430 s on 16 vCPUs (AMD EPYC).", "r²SCAN+rVV10 single point, 3 runs (106 atoms): 774 to 1,599 s each on 8 vCPUs (AMD EPYC, Intel Xeon).", "run in the DFT code that needed more memory: 762 s on 8 vCPUs (AMD EPYC).", "rev-vdW-DF2 relaxation, 2 runs (106 atoms): 326 to 427 s each on 8 vCPUs (AMD EPYC, Intel Xeon).", "rev-vdW-DF2 single point, 2 runs (106 atoms): 305 to 411 s each on 8 vCPUs (Intel Xeon).", "vdW-DF2 relaxation, 2 runs (106 atoms): 2,012 to 2,377 s each on 8 vCPUs (Intel Xeon).", "vdW-DF2 single point, 2 runs (106 atoms): 451 to 469 s each on 8 vCPUs (Intel Xeon)."]}